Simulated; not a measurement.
{"material": "amorphous SiO₂/largely crystalline HfO₂ with an oxide layer of 75% Ta and 25% Sc", "family": "dipole layers between amorphous silica and largely crystalline hafnia", "design": {"dopant": "Sc", "codopant": "Ta", "share": 75}, "added_cations_1e14_per_cm2": {"Sc": 1.81, "Ta": 5.44}, "method": "Learned potentials made this structure. NEP89 quenched the two films, and PET-MAD relaxed them, and then, with every mass set to 25 u, melted the middle of the stack at 5000 K, held it at 3200 K for 4.5 ps, cooled it to 1400 K in 9 ps and then to 100 K, and relaxed it. r²SCAN at 500 eV (PAW, Γ point, dipole correction) then relaxed it for up to 12 steps, towards 0.12 eV/Å. Atoms tagged 0 stayed where the potentials put them, and those tagged 2 moved as one body. The undoped stacks' and crystalline oxides' values were calculated beforehand in the DFT code, with the same PAW files. A threshold shift is the vacuum step of a blank, which is the same stack with a layer of HfO₂, less this stack's.", "check_against_measurements": "This method missed its check: for six elements, differences between mean shifts were 0.32 V off, where 0.25 was allowed and predicting no change gives 0.44. That supports a large change's direction, and not its size. The other quantities are unchecked. Measured with Sc alone, in other stacks: −0.05 V for a whole film of its oxide, with fixed charge taken out (Adachi et al., ECS Transactions 11(4), 157, 2007).", "limits": "There is no silicon channel, gate metal or fixed charge, and the layer was put at the interface by hand. The potentials have no explicit long-range electrostatics. PET-MAD's energies favour large dipoles more than r²SCAN's do, so it probably exaggerates differences between layers. The slab's free faces can set its gap. The melt's height is fixed by an assumed volume for each oxide, which the added thickness mostly repeats.", "note": "This is one small glass. Its step scatters from glass to glass by 0.6 to 1.2 V, depending on the layer, so only the mean of many is a prediction. A state's shares are as the DFT code divides it among the atoms, and another division would give other shares.", "zero_of_the_shifts": "The blank only adds HfO₂ to HfO₂, which should shift nothing, yet its vacuum step lies 0.26 ± 0.05 V from that of the stack with no layer, for an unknown cause. So the zero of these shifts is unsure by about that much, and those from the blank were mostly more negative than the measured ones. This layer's mean shift is negative from the blank and positive from the stack with no layer, so the calculation doesn't show which way it moves a threshold.", "threshold_shift_of_all_cells_V": {"mean": -0.075, "standard_error": 0.071, "cells": 124, "mean_from_the_stack_with_no_layer": 0.193}, "r2SCAN": {"vacuum_step_hafnia_less_silica_eV": -2.784, "slab_gap_eV": 1.582, "highest_filled_state_shares": {"O": 0.92, "Si": 0.08, "Hf": 0.0, "Ta": 0.0, "Sc": 0.0}, "lowest_empty_state_shares": {"O": 0.34, "Si": 0.0, "Hf": 0.08, "Ta": 0.56, "Sc": 0.02}, "threshold_shift_V": 1.089, "largest_force_left_eV_per_angstrom": 0.068, "dopants": {"Sc": {"effective_coordination_number": 4.56, "oxygen_bond_angstrom": 2.087, "share_of_its_oxygens_on_Si": 0.33, "share_of_its_oxygens_on_Hf": 0.56}, "Ta": {"effective_coordination_number": 4.87, "oxygen_bond_angstrom": 1.932, "share_of_its_oxygens_on_Si": 0.04, "share_of_its_oxygens_on_Hf": 0.74}}, "Si_O_Si_bridges": 46, "oxygens_on_one_Si": 4, "O_O_bonds": 0}, "structure_from_the_learned_potentials": {"cell_angstrom": [10.5, 10.5, 30.0], "elements": "O O O O O Si Si O O O O O O O Si O O Si O O O Si Si Si Si O O Si O O O Si O Si O O O O O O O Si O O O Si O Si O O Si Si O O Si O Si O O Si Si O O O Si O Si O O Si O Si O O O O Hf Hf O Hf Hf O O O O O O O O Hf O O Hf Hf O Hf O Hf Hf O O O Hf O Hf Hf O Hf O Hf O O O O Hf O Hf Hf O Hf O Hf O Hf O O O O O O O O O O O O O O O Hf Hf Hf O O O Ta O O Ta Sc Ta O O O Sc O O O O O O Ta Ta Ta O O O O O O", "tags": "00010000110000011110000101110100111110010010011010111110110100111001111021121221221111122221212221111121122211212212122211121112221211222121211211111111111111111111111111", "positions_angstrom": [[8.595, 2.858, 5.445], [7.49, 2.323, 7.755], [4.572, 2.184, 8.039], [4.313, 6.587, 12.351], [8.938, 7.068, 8.696], [7.246, 3.088, 6.346], [4.482, 1.883, 6.45], [7.182, 4.684, 6.628], [7.84, 3.042, 11.991], [4.742, 0.156, 9.714], [0.291, 10.341, 8.109], [3.583, 8.041, 5.993], [9.866, 8.601, 6.403], [5.073, 6.066, 6.557], [10.054, 2.414, 6.047], [9.984, 4.601, 11.822], [1.901, 5.593, 12.267], [4.634, 1.774, 9.601], [3.291, 2.219, 10.383], [5.875, 2.416, 5.766], [7.478, 7.368, 6.595], [3.532, 6.531, 6.597], [8.811, 2.454, 8.677], [4.281, 8.182, 12.174], [6.568, 6.095, 7.131], [8.731, 3.748, 9.595], [2.161, 10.388, 10.337], [2.001, 1.399, 10.984], [2.935, 6.519, 8.118], [3.445, 5.083, 10.207], [10.207, 0.818, 5.709], [3.209, 9.513, 6.58], [4.04, 4.026, 12.587], [9.972, 8.69, 11.847], [0.629, 9.488, 12.613], [2.544, 0.954, 12.614], [8.924, 1.122, 9.558], [2.65, 5.409, 5.783], [6.499, 6.269, 8.752], [5.901, 2.356, 10.426], [4.184, 0.282, 6.205], [2.167, 3.931, 6.324], [0.955, 5.672, 9.81], [8.343, 9.506, 8.222], [10.048, 2.59, 7.657], [7.664, 6.798, 9.752], [5.928, 1.853, 13.191], [9.527, 10.202, 9.119], [7.839, 5.685, 10.925], [0.786, 3.398, 5.621], [3.448, 5.29, 11.836], [2.002, 10.023, 13.222], [9.891, 9.314, 10.378], [3.835, 8.403, 10.625], [0.558, 5.733, 11.395], [2.064, 4.099, 7.959], [3.456, 9.667, 9.703], [3.182, 8.921, 13.157], [1.741, 9.798, 5.985], [8.589, 4.229, 11.115], [8.673, 8.107, 7.427], [3.147, 9.31, 8.183], [10.357, 7.147, 11.737], [5.742, 8.823, 12.506], [7.136, 9.187, 11.747], [3.262, 2.797, 5.919], [2.335, 5.307, 9.029], [7.197, 8.2, 10.447], [7.184, 0.305, 11.522], [6.7, 1.853, 11.743], [8.515, 8.859, 12.576], [0.245, 10.005, 6.519], [3.956, 2.668, 24.489], [3.087, 4.04, 19.796], [9.649, 5.426, 16.27], [1.514, 2.667, 24.549], [8.402, 0.103, 20.668], [2.664, 4.417, 24.124], [9.164, 7.916, 22.535], [1.517, 3.177, 19.051], [0.075, 6.166, 23.025], [9.205, 9.672, 24.485], [7.924, 2.288, 20.731], [2.483, 7.972, 16.325], [0.779, 5.145, 18.603], [5.068, 9.693, 20.897], [5.222, 2.488, 20.716], [9.204, 2.671, 24.487], [6.763, 2.669, 24.542], [2.663, 0.916, 24.122], [6.444, 0.919, 22.724], [3.216, 9.077, 18.577], [7.91, 4.418, 24.116], [4.758, 4.988, 19.552], [1.514, 9.665, 24.548], [0.077, 2.668, 23.019], [9.166, 0.925, 22.531], [5.826, 5.08, 16.302], [3.935, 0.803, 20.427], [1.524, 7.642, 20.101], [1.44, 10.277, 14.786], [5.067, 0.962, 18.57], [2.663, 7.915, 24.125], [10.024, 8.072, 15.367], [1.36, 9.815, 19.295], [5.325, 6.169, 23.015], [6.44, 4.419, 22.725], [7.91, 7.918, 24.117], [6.994, 4.913, 20.041], [6.622, 2.375, 19.205], [3.916, 0.919, 22.537], [5.755, 8.49, 18.703], [6.764, 6.169, 24.54], [3.957, 9.671, 24.494], [7.018, 7.125, 19.657], [3.915, 7.923, 22.538], [1.577, 1.773, 15.892], [7.913, 0.919, 24.114], [1.192, 0.918, 22.733], [0.079, 9.666, 23.018], [0.233, 8.27, 17.954], [8.857, 4.089, 20.471], [0.329, 2.798, 17.311], [5.326, 2.668, 23.016], [8.382, 3.4, 18.367], [9.737, 6.034, 20.721], [0.101, 3.063, 20.569], [1.19, 4.419, 22.738], [1.516, 6.166, 24.555], [3.959, 6.169, 24.491], [5.254, 6.594, 20.801], [6.764, 9.669, 24.543], [9.12, 2.204, 15.379], [5.043, 3.353, 15.356], [9.161, 4.424, 22.532], [3.912, 4.422, 22.535], [9.205, 6.168, 24.496], [2.754, 2.687, 17.364], [1.192, 7.913, 22.736], [3.696, 8.131, 20.405], [5.325, 9.669, 23.019], [4.522, 2.022, 16.801], [7.561, 0.549, 18.864], [6.441, 7.92, 22.726], [3.499, 1.117, 15.433], [9.212, 3.593, 16.642], [1.892, 2.98, 14.498], [10.255, 10.049, 20.521], [6.48, 9.942, 17.477], [7.089, 2.282, 14.801], [8.728, 7.133, 16.439], [8.678, 6.766, 18.401], [2.561, 9.768, 20.939], [4.347, 6.355, 15.971], [3.702, 2.545, 13.723], [0.636, 2.097, 10.974], [7.198, 6.555, 15.674], [5.101, 9.161, 16.424], [3.599, 6.587, 18.885], [7.922, 8.953, 16.928], [2.132, 1.254, 19.532], [0.986, 8.971, 16.209], [4.229, 7.666, 17.322], [0.171, 6.72, 19.224], [5.451, 3.662, 17.991], [5.861, 6.18, 18.038], [6.45, 1.075, 16.354], [1.048, 0.044, 17.296], [7.763, 8.776, 20.418], [7.454, 3.968, 15.807]]}, "structure_after_r2SCAN": {"cell_angstrom": [10.5, 10.5, 30.0], "elements": "O O O O O Si Si O O O O O O O Si O O Si O O O Si Si Si Si O O Si O O O Si O Si O O O O O O O Si O O O Si O Si O O Si Si O O Si O Si O O Si Si O O O Si O Si O O Si O Si O O O O Hf Hf O Hf Hf O O O O O O O O Hf O O Hf Hf O Hf O Hf Hf O O O Hf O Hf Hf O Hf O Hf O O O O Hf O Hf Hf O Hf O Hf O Hf O O O O O O O O O O O O O O O Hf Hf Hf O O O Ta O O Ta Sc Ta O O O Sc O O O O O O Ta Ta Ta O O O O O O", "tags": "00010000110000011110000101110100111110010010011010111110110100111001111021121221221111122221212221111121122211212212122211121112221211222121211211111111111111111111111111", "positions_angstrom": [[8.595, 2.858, 5.445], [7.49, 2.323, 7.755], [4.572, 2.184, 8.039], [4.383, 6.573, 12.3], [8.938, 7.068, 8.696], [7.246, 3.088, 6.346], [4.482, 1.883, 6.45], [7.182, 4.684, 6.628], [7.941, 3.02, 11.998], [4.8, 0.152, 9.697], [0.291, 10.341, 8.109], [3.583, 8.041, 5.993], [9.866, 8.601, 6.403], [5.073, 6.066, 6.557], [10.054, 2.414, 6.047], [10.026, 4.639, 11.855], [1.983, 5.537, 12.283], [4.696, 1.769, 9.589], [3.378, 2.224, 10.398], [5.875, 2.416, 5.766], [7.478, 7.368, 6.595], [3.532, 6.531, 6.597], [8.811, 2.454, 8.677], [4.347, 8.163, 12.121], [6.568, 6.095, 7.131], [8.767, 3.75, 9.6], [2.232, 10.392, 10.362], [2.075, 1.42, 10.986], [2.935, 6.519, 8.118], [3.466, 5.064, 10.183], [10.207, 0.818, 5.709], [3.209, 9.513, 6.58], [4.195, 4.021, 12.526], [10.035, 8.718, 11.86], [0.65, 9.582, 12.637], [2.667, 0.965, 12.6], [8.938, 1.128, 9.568], [2.65, 5.409, 5.783], [6.499, 6.269, 8.752], [5.987, 2.333, 10.411], [4.184, 0.282, 6.205], [2.167, 3.931, 6.324], [0.979, 5.69, 9.84], [8.343, 9.506, 8.222], [10.048, 2.59, 7.657], [7.674, 6.78, 9.742], [6.089, 1.811, 13.176], [9.527, 10.202, 9.119], [7.88, 5.678, 10.926], [0.786, 3.398, 5.621], [3.523, 5.267, 11.804], [2.092, 10.035, 13.153], [9.904, 9.313, 10.384], [3.917, 8.394, 10.578], [0.632, 5.746, 11.433], [2.064, 4.099, 7.959], [3.507, 9.67, 9.686], [3.213, 8.88, 13.079], [1.741, 9.798, 5.985], [8.658, 4.241, 11.114], [8.673, 8.107, 7.427], [3.147, 9.31, 8.183], [10.503, 7.191, 11.802], [5.79, 8.822, 12.508], [7.192, 9.156, 11.747], [3.262, 2.797, 5.919], [2.335, 5.307, 9.029], [7.222, 8.174, 10.455], [7.263, 0.267, 11.493], [6.811, 1.818, 11.701], [8.568, 8.832, 12.589], [0.245, 10.005, 6.519], [4.391, 2.559, 24.431], [3.531, 3.986, 19.725], [10.056, 5.348, 16.264], [1.949, 2.558, 24.491], [8.842, 0.045, 20.598], [3.098, 4.307, 24.066], [9.598, 7.807, 22.477], [1.968, 3.101, 19.0], [0.51, 6.057, 22.967], [9.639, 9.562, 24.427], [8.355, 2.213, 20.673], [2.943, 8.01, 16.247], [1.236, 5.073, 18.561], [5.504, 9.588, 20.837], [5.66, 2.378, 20.67], [9.638, 2.562, 24.429], [7.197, 2.559, 24.484], [3.097, 0.807, 24.064], [6.878, 0.81, 22.666], [3.671, 9.045, 18.551], [8.344, 4.309, 24.058], [5.208, 4.928, 19.474], [1.949, 9.556, 24.49], [0.512, 2.559, 22.961], [9.601, 0.816, 22.473], [6.249, 5.035, 16.256], [4.384, 0.698, 20.35], [1.988, 7.546, 20.054], [1.684, 10.287, 14.766], [5.503, 0.892, 18.491], [3.098, 7.806, 24.067], [10.461, 7.973, 15.319], [1.795, 9.748, 19.262], [5.76, 6.06, 22.957], [6.874, 4.31, 22.667], [8.345, 7.808, 24.059], [7.44, 4.835, 20.0], [7.046, 2.304, 19.138], [4.35, 0.81, 22.479], [6.235, 8.442, 18.598], [7.198, 6.06, 24.482], [4.391, 9.562, 24.436], [7.444, 7.081, 19.594], [4.349, 7.813, 22.48], [1.957, 1.714, 15.875], [8.347, 0.81, 24.056], [1.626, 0.808, 22.675], [0.513, 9.557, 22.96], [0.706, 8.178, 17.9], [9.291, 4.011, 20.42], [0.723, 2.749, 17.28], [5.76, 2.559, 22.958], [8.77, 3.319, 18.283], [10.221, 5.927, 20.698], [0.526, 2.966, 20.506], [1.624, 4.31, 22.68], [1.951, 6.057, 24.497], [4.394, 6.06, 24.433], [5.689, 6.516, 20.744], [7.199, 9.56, 24.485], [9.48, 2.125, 15.307], [5.426, 3.326, 15.306], [9.596, 4.315, 22.474], [4.347, 4.313, 22.477], [9.639, 6.058, 24.438], [3.173, 2.575, 17.352], [1.626, 7.804, 22.678], [4.125, 8.041, 20.354], [5.76, 9.56, 22.961], [4.932, 1.953, 16.704], [8.001, 0.482, 18.796], [6.876, 7.81, 22.668], [3.864, 1.061, 15.366], [9.606, 3.502, 16.565], [2.232, 2.983, 14.542], [10.685, 9.947, 20.472], [6.944, 9.908, 17.382], [7.457, 2.276, 14.66], [9.172, 7.063, 16.401], [9.128, 6.738, 18.389], [2.996, 9.673, 20.899], [4.778, 6.321, 15.929], [3.976, 2.515, 13.648], [0.714, 2.109, 11.011], [7.637, 6.52, 15.632], [5.548, 9.137, 16.335], [4.079, 6.547, 18.791], [8.395, 8.921, 16.858], [2.563, 1.179, 19.527], [1.386, 8.93, 16.165], [4.654, 7.671, 17.228], [0.617, 6.636, 19.189], [5.864, 3.594, 17.931], [6.36, 6.093, 17.997], [6.882, 1.053, 16.268], [1.438, -0.019, 17.29], [8.179, 8.729, 20.388], [7.858, 3.934, 15.703]]}, "run_times": ["melt and quench of 2 cells with the learned potential PET-MAD, 64 runs (170 atoms): 2,195 to 5,505 s each on 4 vCPUs (AMD EPYC, Intel Xeon).", "r²SCAN relaxation, 126 runs (170 atoms): 146 to 971 s each on 16 vCPUs (AMD EPYC, Intel Xeon).", "HSE06 single point, 4 runs (170 atoms): 446 to 531 s each on 16 vCPUs (AMD EPYC)."]}